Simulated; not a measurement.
{"series": "On amorphous HfO₂ with 6.7 F per nm², one Hf atom takes one HCOO after another", "what_changes": "their number", "about": "These values are gathered from the members' own records, and the series may have further members that aren't given here. A pair of members is compared in the methods that have both. The methods disagree on it if two put it in opposite orders, each by more than any stated margin, and it's otherwise too close to tell if one is within that margin. Signs are counted likewise. A percentage is null where the mean size is within the margin. Agreement between methods doesn't show that they're right.", "quantities": [{"quantity": "the energy to take up the last ligand from its acid, in eV", "methods_and_checks": ["A model of a step in thermal atomic layer etching. Materials and reagents are varied systematically, so this pair needn't be a known or workable etch. Each value is the energy of its equation's right side less the left, so a large positive one is a very unfavourable step. What isn't in square brackets is a gas. Each gas is the one written molecule, though some would condense or form dimers, as those of Al and Ga do strongly. Plane-wave PAW DFT, with no zero-point terms. Learned potentials proposed the structures, r²SCAN+rVV10 converged them, and any other method is a single point on those. RPBE has no dispersion term, so can put a state that dispersion binds, as it does a large adsorbed molecule, far too high. This sort missed our check against the temperatures at which chlorosilanes and TiCl₄ begin to etch fluoride powders, which tests only an order. Over 17 cases, the energy of an atom's whole removal from one flat face in r²SCAN+rVV10 put 28 of 38 like pairs (74%) in the measured order, where the mark was 75% and chance gives 50%. Those cases rest on seven slabs, and no other ligand or sort of surface was tested. With two or more ligands on the atom, one search alone can miss a far lower form. "], "members": [{"member": "1", "note": "[surface] + HCOOH → [Hf with 1 HCOO] + HF. It starts from a rebuilt surface, 0.21 eV below the prepared one in r²SCAN+rVV10, in which the Hf atom has 5 F and 1 O as neighbours. An O and an F beside that atom have traded sites. With 1 HCOO, 1 of the surface's own O has changed site. That state's energy includes this, on which the methods can differ much. The whole face can rebuild to a lower form. Its own record lists a doubt.", "r²SCAN+rVV10": -0.21, "HSE06-D3(BJ)": -0.07, "rev-vdW-DF2": 0.03, "ωB97M-V": -0.35}, {"member": "2", "note": "[Hf with 1 HCOO] + HCOOH → [Hf with 2 HCOO] + HF. It starts from a rebuilt surface, 0.21 eV below the prepared one in r²SCAN+rVV10, in which the Hf atom has 5 F and 1 O as neighbours. An O and an F beside that atom have traded sites. With 1 HCOO, 1 of the surface's own O has changed site. That state's energy includes this, on which the methods can differ much. With 2 HCOO, 1 of the surface's own O has changed site. That state's energy includes this, on which the methods can differ much. The whole face can rebuild to a lower form. Its own record lists a doubt.", "r²SCAN+rVV10": -0.39, "HSE06-D3(BJ)": -0.47, "rev-vdW-DF2": -0.39, "ωB97M-V": -0.41}, {"member": "3", "note": "[Hf with 2 HCOO] + HCOOH → [Hf with 3 HCOO] + HF. It starts from a rebuilt surface, 0.21 eV below the prepared one in r²SCAN+rVV10, in which the Hf atom has 5 F and 1 O as neighbours. An O and an F beside that atom have traded sites. With 2 HCOO, 1 of the surface's own O has changed site. That state's energy includes this, on which the methods can differ much. With 3 HCOO, 1 of the surface's own O has changed site. That state's energy includes this, on which the methods can differ much. By a learned potential, the surface with 3 HCOO on its Hf atom and 3 F fewer is metastable by about 0.3 eV. The whole face can rebuild to a lower form. Its own record lists a doubt.", "r²SCAN+rVV10": 0.06, "HSE06-D3(BJ)": 0.06, "rev-vdW-DF2": 0.15, "RPBE": 0.54, "ωB97M-V": 0.07}, {"member": "4", "note": "[Hf with 3 HCOO] + HCOOH → [Hf with 4 HCOO] + HF. It starts from a rebuilt surface, 0.21 eV below the prepared one in r²SCAN+rVV10, in which the Hf atom has 5 F and 1 O as neighbours. An O and an F beside that atom have traded sites. With 3 HCOO, 1 of the surface's own O has changed site. That state's energy includes this, on which the methods can differ much. With 4 HCOO, 1 of the surface's own O has changed site. That state's energy includes this, on which the methods can differ much. By a learned potential, the surface with 4 HCOO on its Hf atom and 4 F fewer is metastable by about 0.3 eV. The whole face can rebuild to a lower form. Its own record lists a doubt.", "r²SCAN+rVV10": 0.12, "HSE06-D3(BJ)": 0.1, "rev-vdW-DF2": 0.16, "RPBE": 0.76, "ωB97M-V": 0.09}]}, {"quantity": "the energy for the atom to leave with its ligands, in eV", "methods_and_checks": ["A model of a step in thermal atomic layer etching. Materials and reagents are varied systematically, so this pair needn't be a known or workable etch. Each value is the energy of its equation's right side less the left, so a large positive one is a very unfavourable step. What isn't in square brackets is a gas. Each gas is the one written molecule, though some would condense or form dimers, as those of Al and Ga do strongly. Plane-wave PAW DFT, with no zero-point terms. Learned potentials proposed the structures, r²SCAN+rVV10 converged them, and any other method is a single point on those. RPBE has no dispersion term, so can put a state that dispersion binds, as it does a large adsorbed molecule, far too high. This sort missed our check against the temperatures at which chlorosilanes and TiCl₄ begin to etch fluoride powders, which tests only an order. Over 17 cases, the energy of an atom's whole removal from one flat face in r²SCAN+rVV10 put 28 of 38 like pairs (74%) in the measured order, where the mark was 75% and chance gives 50%. Those cases rest on seven slabs, and no other ligand or sort of surface was tested. With two or more ligands on the atom, one search alone can miss a far lower form. "], "members": [{"member": "1", "note": "[Hf with 1 HCOO] → [vacancy] + HfF₃(HCOO). It starts from a rebuilt surface, 0.21 eV below the prepared one in r²SCAN+rVV10, in which the Hf atom has 5 F and 1 O as neighbours. An O and an F beside that atom have traded sites. With 1 HCOO, 1 of the surface's own O has changed site. That state's energy includes this, on which the methods can differ much. Around the vacancy, 1 of the surface's own O has changed site. That state's energy includes this, on which the methods can differ much. The whole face can rebuild to a lower form. Its own record lists a doubt.", "r²SCAN+rVV10": 4.91, "HSE06-D3(BJ)": 4.54, "rev-vdW-DF2": 3.86, "ωB97M-V": 5.17}, {"member": "2", "note": "[Hf with 2 HCOO] → [vacancy] + HfF₂(HCOO)₂. It starts from a rebuilt surface, 0.21 eV below the prepared one in r²SCAN+rVV10, in which the Hf atom has 5 F and 1 O as neighbours. An O and an F beside that atom have traded sites. With 2 HCOO, 1 of the surface's own O has changed site. That state's energy includes this, on which the methods can differ much. Around the vacancy, 1 of the surface's own O has changed site. That state's energy includes this, on which the methods can differ much. The whole face can rebuild to a lower form. Its own record lists a doubt.", "r²SCAN+rVV10": 5.42, "HSE06-D3(BJ)": 5.15, "rev-vdW-DF2": 4.44, "RPBE": 2.07, "ωB97M-V": 5.64}, {"member": "3", "note": "[Hf with 3 HCOO] → [vacancy] + HfF(HCOO)₃. It starts from a rebuilt surface, 0.21 eV below the prepared one in r²SCAN+rVV10, in which the Hf atom has 5 F and 1 O as neighbours. An O and an F beside that atom have traded sites. With 3 HCOO, 1 of the surface's own O has changed site. That state's energy includes this, on which the methods can differ much. Around the vacancy, 1 of the surface's own O has changed site. That state's energy includes this, on which the methods can differ much. By a learned potential, the surface with 3 HCOO on its Hf atom and 3 F fewer is metastable by about 0.3 eV. The whole face can rebuild to a lower form. Its own record lists a doubt.", "r²SCAN+rVV10": 5.44, "HSE06-D3(BJ)": 5.22, "rev-vdW-DF2": 4.47, "RPBE": 1.93, "ωB97M-V": 5.65}, {"member": "4", "note": "[Hf with 4 HCOO] → [vacancy] + Hf(HCOO)₄. It starts from a rebuilt surface, 0.21 eV below the prepared one in r²SCAN+rVV10, in which the Hf atom has 5 F and 1 O as neighbours. An O and an F beside that atom have traded sites. With 4 HCOO, 1 of the surface's own O has changed site. That state's energy includes this, on which the methods can differ much. Around the vacancy, 1 of the surface's own O has changed site. That state's energy includes this, on which the methods can differ much. By a learned potential, the surface with 4 HCOO on its Hf atom and 4 F fewer is metastable by about 0.3 eV. The whole face can rebuild to a lower form. Its own record lists a doubt.", "r²SCAN+rVV10": 5.54, "HSE06-D3(BJ)": 5.38, "rev-vdW-DF2": 4.6, "RPBE": 1.69, "ωB97M-V": 5.74}]}, {"quantity": "the energy of the whole removal from this site, in eV", "methods_and_checks": ["A model of a step in thermal atomic layer etching. Materials and reagents are varied systematically, so this pair needn't be a known or workable etch. Each value is the energy of its equation's right side less the left, so a large positive one is a very unfavourable step. What isn't in square brackets is a gas. Each gas is the one written molecule, though some would condense or form dimers, as those of Al and Ga do strongly. Plane-wave PAW DFT, with no zero-point terms. Learned potentials proposed the structures, r²SCAN+rVV10 converged them, and any other method is a single point on those. RPBE has no dispersion term, so can put a state that dispersion binds, as it does a large adsorbed molecule, far too high. This sort missed our check against the temperatures at which chlorosilanes and TiCl₄ begin to etch fluoride powders, which tests only an order. Over 17 cases, the energy of an atom's whole removal from one flat face in r²SCAN+rVV10 put 28 of 38 like pairs (74%) in the measured order, where the mark was 75% and chance gives 50%. Those cases rest on seven slabs, and no other ligand or sort of surface was tested. With two or more ligands on the atom, one search alone can miss a far lower form. "], "members": [{"member": "1", "note": "[surface] + HCOOH → [vacancy] + HfF₃(HCOO) + HF. It starts from a rebuilt surface, 0.21 eV below the prepared one in r²SCAN+rVV10, in which the Hf atom has 5 F and 1 O as neighbours. An O and an F beside that atom have traded sites. Around the vacancy, 1 of the surface's own O has changed site. That state's energy includes this, on which the methods can differ much. The whole face can rebuild to a lower form. Its own record lists a doubt.", "r²SCAN+rVV10": 4.71, "HSE06-D3(BJ)": 4.47, "rev-vdW-DF2": 3.89, "RPBE": 2.38, "ωB97M-V": 4.82}, {"member": "2", "note": "[surface] + 2 HCOOH → [vacancy] + HfF₂(HCOO)₂ + 2 HF. It starts from a rebuilt surface, 0.21 eV below the prepared one in r²SCAN+rVV10, in which the Hf atom has 5 F and 1 O as neighbours. An O and an F beside that atom have traded sites. Around the vacancy, 1 of the surface's own O has changed site. That state's energy includes this, on which the methods can differ much. The whole face can rebuild to a lower form. Its own record lists a doubt.", "r²SCAN+rVV10": 4.82, "HSE06-D3(BJ)": 4.61, "rev-vdW-DF2": 4.08, "RPBE": 2.76, "ωB97M-V": 4.88}, {"member": "3", "note": "[surface] + 3 HCOOH → [vacancy] + HfF(HCOO)₃ + 3 HF. It starts from a rebuilt surface, 0.21 eV below the prepared one in r²SCAN+rVV10, in which the Hf atom has 5 F and 1 O as neighbours. An O and an F beside that atom have traded sites. Around the vacancy, 1 of the surface's own O has changed site. That state's energy includes this, on which the methods can differ much. The whole face can rebuild to a lower form. Its own record lists a doubt.", "r²SCAN+rVV10": 4.91, "HSE06-D3(BJ)": 4.74, "rev-vdW-DF2": 4.26, "RPBE": 3.16, "ωB97M-V": 4.96}, {"member": "4", "note": "[surface] + 4 HCOOH → [vacancy] + Hf(HCOO)₄ + 4 HF. It starts from a rebuilt surface, 0.21 eV below the prepared one in r²SCAN+rVV10, in which the Hf atom has 5 F and 1 O as neighbours. An O and an F beside that atom have traded sites. Around the vacancy, 1 of the surface's own O has changed site. That state's energy includes this, on which the methods can differ much. The whole face can rebuild to a lower form. Its own record lists a doubt.", "r²SCAN+rVV10": 5.12, "HSE06-D3(BJ)": 5.0, "rev-vdW-DF2": 4.55, "RPBE": 3.68, "ωB97M-V": 5.14}], "agreement": {"margin": 0.03, "all methods but RPBE": {"on_each_member's_sign": {"agree": 4, "disagree": 0}, "on_each_pair's_order": {"agree": 6, "disagree": 0}}, "all methods": {"on_each_member's_sign": {"agree": 4, "disagree": 0}, "on_each_pair's_order": {"agree": 6, "disagree": 0}}, "HSE06-D3(BJ) against r²SCAN+rVV10": {"on_each_member's_sign": {"agree": 4, "disagree": 0}, "on_each_pair's_order": {"agree": 6, "disagree": 0}, "mean_difference": -0.185, "mean_absolute_difference_as_percent_of_the_mean_size": 3.8, "mean_absolute_difference_in_changes_between_members_as_percent_of_their_mean_size": 30.3}, "rev-vdW-DF2 against r²SCAN+rVV10": {"on_each_member's_sign": {"agree": 4, "disagree": 0}, "on_each_pair's_order": {"agree": 6, "disagree": 0}, "mean_difference": -0.695, "mean_absolute_difference_as_percent_of_the_mean_size": 14.2, "mean_absolute_difference_in_changes_between_members_as_percent_of_their_mean_size": 63.6}, "ωB97M-V against r²SCAN+rVV10": {"on_each_member's_sign": {"agree": 4, "disagree": 0}, "on_each_pair's_order": {"agree": 6, "disagree": 0}, "mean_difference": 0.06, "mean_absolute_difference_as_percent_of_the_mean_size": 1.2, "mean_absolute_difference_in_changes_between_members_as_percent_of_their_mean_size": 21.2}, "RPBE against r²SCAN+rVV10": {"on_each_member's_sign": {"agree": 4, "disagree": 0}, "on_each_pair's_order": {"agree": 6, "disagree": 0}, "mean_difference": -1.9, "mean_absolute_difference_as_percent_of_the_mean_size": 38.8, "mean_absolute_difference_in_changes_between_members_as_percent_of_their_mean_size": 225.8}}}]}